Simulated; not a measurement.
{"formula": "ZrP2O6F2", "space_group": "P-3m1", "property": "one free layer's structure and bands, and the energy to peel it off the crystal", "method": {"name": "r²SCAN+rVV10, with HSE06 for the gap that is marked so", "program": "dft", "known_error": "In our tests its exfoliation energies lay within the wide scatter of measurements for three crystals and 35% under the one measurement for a fourth, the gaps of 11 monolayers were on average a fifth narrower than tunnelling spectra give on a substrate (which itself narrows them), and the ionisation energies of three dichalcogenides were within 0.15 eV of the usual values on a substrate, so that with the narrow gaps their affinities came out 0.4 to 0.6 eV too large, while wide-gap BN's ionisation energy was 1.5 eV too small. Those tests were all without HSE06."}, "notes": ["The layer's values leave out spin–orbit coupling.", "The shortest contact between the crystal's layers is O–F.", "The layer was relaxed with about 14 Å of vacuum between its images, keeping its symmetry, and wasn't tested for distortions or unstable vibrations. Its cell is converged to about 0.3% by its stress, with any steps made between relaxations in fixed cells.", "The space group and the ground state are the bulk crystal's, as are the sizes of the errors in the later notes, though their warnings about the method hold for the layer too.", "The remaining notes are on the crystal's structure and ground state.", "The gap in r²SCAN+rVV10 is typically 20 to 30% too narrow, by our tests."], "caution": "Some of these results are doubtful; see the notes after them.", "structure": {"free_layer": {"layer_group_in_its_standard_setting": "p-3m1", "cell": {"a": 5.448, "b": 5.448, "gamma": 120.0}, "columns": ["element", "x", "y", "height_Å"], "atoms": [["Zr", 0.0, 0.0, 0.0], ["P", 0.3333, 0.6667, -1.602], ["P", 0.6667, 0.3333, 1.602], ["O", 0.1794, 0.3589, -1.187], ["O", 0.1794, 0.8206, -1.187], ["O", 0.6411, 0.8206, -1.187], ["O", 0.3589, 0.1794, 1.187], ["O", 0.8206, 0.1794, 1.187], ["O", 0.8206, 0.6411, 1.187], ["F", 0.3333, 0.6667, -3.141], ["F", 0.6667, 0.3333, 3.141]], "relaxed_in": "r²SCAN+rVV10"}, "bulk_crystal": {"cell": {"a": 5.464, "c": 5.695}, "sites": [["Zr", "1a", 0, 0, 0], ["P", "2d", "1/3", "2/3", 0.2771], ["O", "6i", 0.1796, 0.8204, 0.2067], ["F", "2d", "1/3", "2/3", 0.549]], "relaxed_in": "r²SCAN+rVV10", "starting_structure": "a calculated one, made by putting other elements into a structure from the Materials Project or the Crystallography Open Database and relaxing it with the learned potential PET-OMat"}}, "values": {"exfoliation_energy_meV_per_Å2": 17.2, "exfoliation_energy_meV_per_atom": 40, "layer_band_gap_eV": 4.89, "layer_gap_is_direct": true, "layer_valence_top_at": "Γ", "layer_conduction_bottom_at": "Γ", "layer_band_gap_hse06_eV": 6.09, "layer_ionisation_energy_eV": 8.29, "layer_electron_affinity_eV": 3.4, "layer_magnetic_order": "none", "layer_thickness_between_outermost_nuclei_Å": 6.28, "layer_strain_when_freed_percent": -0.3, "layer_spacing_in_the_crystal_Å": 5.69, "shortest_contact_between_layers_Å": 3.07}, "ground_state": {"method": "r²SCAN+rVV10", "program": "dft", "energy_above_hull_meV_per_atom": 0, "magnetic_order": "none"}, "notes_on_the_results": {"notes": ["Where the edges lie is less sure than the gap, since other valleys may come close.", "In HSE06, by the DFT code, at the same positions and without spin–orbit coupling, the layer's gap is 6.09 eV, direct or nearly so. The crystal's gap in HSE06 is 6.00 eV.", "The remaining notes are on the crystal's structure and ground state.", "The crystal's relaxation moved far from the starting structure."]}, "run_times": {"this_property": ["r²SCAN+rVV10 single point, 7 runs (11 atoms): from 6 s to 13 s (both of those: 5×5×5 k-mesh) on 4 vCPUs (AMD EPYC), summing to 61 s.", "r²SCAN+rVV10 relaxation in a fixed cell, 3 runs (11 atoms, 25 k-points, cell with vacuum, 5 steps): 15 to 18 s each on 4 vCPUs (AMD EPYC), summing to 49 s.", "r²SCAN+rVV10 single point with band energies (11 atoms, 25 k-points, bands at 33 k-points, cell with vacuum): 9 s on 16 vCPUs (AMD EPYC).", "r²SCAN+rVV10 single point with band energies (11 atoms, 25 k-points, bands at 8 k-points, cell with vacuum): 14 s on 4 vCPUs (AMD EPYC).", "HSE06 single point with band energies, 2 runs (11 atoms): 11 s (48 k-points, bands at 1 k-point) and 14 s (16 k-points, bands at 2 k-points, cell with vacuum) on 16 vCPUs (AMD EPYC).", "Together these used 17 vCPU-minutes."]}}